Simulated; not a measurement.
{"step": "NH2* → NH* + H*", "face": "Ru(10-11)", "about": "Part of a network of reactions for the thermal atomic layer deposition of Ru on itself. The slab was cut from the crystal at rev-vdW-DF2's lattice (a = 2.711, c = 4.276 Å), and is 6.5 Å thick, with its lowest 50% of atoms held. In rev-vdW-DF2 its surface energy is 10% above that of the lowest face that was tried, (0001). In rev-vdW-DF2's tests of this slab with Cl, CO and an adatom, a finer k-mesh than the energies' moved an energy of adsorption by up to 0.02 eV (1.0%), a wider cell (where the site was the same) by 0.008 eV (0.4%), and more held layers by 0.09 eV (4.8%), where the percentages are of those energies' mean size.", "method": "Plane-wave PAW DFT in our DFT code. rev-vdW-DF2 made the structures and vibrations, from starts that learned potentials proposed, and r²SCAN+rVV10, optB88-vdW and RPBE are single points on those structures. optB88-vdW is close kin to rev-vdW-DF2, so their agreement shows little, and RPBE has no dispersion, so it binds large fragments too weakly. A star marks what is adsorbed. Each fragment is alone in its cell on a clean face, where a film that grows is crowded and rough. Energies are electronic, with no zero-point energy unless they say so. The slab is Ru56, with its lowest 28 atoms held, in a cell of 0.93 nm² by 22.5 Å, with a dipole correction. Its k-mesh is 2×2 shifted for structures and 3×3 for energies, which are extrapolated from a Gaussian smearing of 0.2 eV. Each energy had a search for lower electronic states. rev-vdW-DF2's also tested for a magnet, and the other methods have spin only where it found one. Wavenumbers are with the slab held still, so by the reduced mass the stretch of a bond to one of its atoms is too low, by up to about half where that atom is much the lighter. Reactants and products are each at their lowest found, and apart, from runs that aren't among those timed here. Atoms count as bonded within 1.22 times the sum of their covalent radii plus 0.1 Å, and hollows of different stacking aren't told apart.", "search": "The learned potential PET-MAD began 18 scans and 40 guesses with the bonds half made, and refined the lowest, which it also tried at 24 other places. Another learned potential climbed from 32 copies of the lowest tops. DFT tried 4 of the lowest paths, and a lower one may exist. Moves between sites and conformers are taken to be faster than the step. One calculator jumped between all these structures, which is the likely cause of any warning on its trajectory's energy.", "known_errors": ["Against 15 barriers of small molecules on Ru, Rh, Ir and NiAl, derived from measurements (three are those of functionals that match molecular beams, one of them RPBE), the mean absolute error was 0.41 eV (46% of the mean size) in rev-vdW-DF2, 0.50 (55%) in r²SCAN+rVV10, 0.35 (39%) in optB88-vdW and 0.16 (18%) in RPBE. On average rev-vdW-DF2 put the 7 from the gas 0.56 eV (77%) too low, the 5 splittings on the surface 0.29 eV (31%) too low and the 3 recombinations 0.28 eV (22%) too high. In rev-vdW-DF2, 29 differences between them of over 0.2 eV (0.87 on average) were 58% off, and 86% had the right sign. So rev-vdW-DF2 missed our pass mark (0.2 eV and 25%, with differences under 50% off and 85% right in sign). RPBE met it. Trends between faces are barely tested. No measured case had a halogen, a precursor or a large ligand, or was on Mo or a silicide.", "A random 162 steps were searched again on PET-MAD alone, about three times as hard and from another seed. In rev-vdW-DF2 its top was over 0.1 eV lower (about 14% of a typical barrier) in 24, and that much higher in 11. Only 10 of the lower ones were converged saddles that lead to the products, and those were at most 0.5 eV lower.", "As a test of the program alone, VASP made r²SCAN+rVV10 single points on the same structures for 1099 steps of smaller fragments without spin. Its barriers differed from our DFT code's by a mean 0.004 eV (0.6% of their mean size), and by at most 0.03."], "outcome": "The top is a saddle that was converged on DFT's forces, with a negative curvature along its mode. DFT relaxations from its two sides gave the structures before and after it. Those could stop at 0.05 eV/Å, so either may be a shelf and no true minimum.", "top_above_the_reactants_eV": {"rev-vdW-DF2": 0.71, "r²SCAN+rVV10": 0.71, "optB88-vdW": 0.81, "RPBE": 0.83, "range": "0.12 eV, 16% of their mean size (0.10 eV without RPBE)"}, "reaction_energy_eV": {"rev-vdW-DF2": -0.64, "r²SCAN+rVV10": -0.74, "optB88-vdW": -0.54, "RPBE": -0.46, "range": "0.28 eV, 47% of their mean size (0.20 eV without RPBE)", "signs": "agree"}, "rates": {"about": "By transition-state theory, at kT/h over the highest in free energy of the top and the two sides, with no tunnelling, diffusion or count of equivalent paths. Where two fragments meet, a constant is per site, and is to be multiplied by both coverages. The adsorbate's atoms vibrate harmonically on a rigid slab, with imaginary modes and those under 50 cm⁻¹ raised to that, which understates the entropy of what is loosely bound.", "°C": [200, 300, 400], "forward": {"rev-vdW-DF2_zero_point_change_to_the_top_eV": -0.19, "rev-vdW-DF2_prefactor_over_the_top_at_300_°C_per_s": "9.0e+12", "log10_rate_constant_per_s": {"rev-vdW-DF2": [7.3, 8.4, 9.1], "r²SCAN+rVV10": [7.3, 8.3, 9.1], "optB88-vdW": [6.3, 7.5, 8.4], "RPBE": [6.0, 7.3, 8.2], "range": [1.3, 1.1, 0.9], "range_without_RPBE": [1.0, 0.9, 0.7]}}, "backward": {"rev-vdW-DF2_zero_point_change_to_the_top_eV": -0.03, "rev-vdW-DF2_prefactor_over_the_top_at_300_°C_per_s": "1.6e+13", "log10_rate_constant_per_s": {"rev-vdW-DF2": [-1.0, 1.6, 3.4], "r²SCAN+rVV10": [-2.1, 0.6, 2.6], "optB88-vdW": [-0.9, 1.6, 3.4], "RPBE": [-0.4, 2.1, 3.8], "range": [1.7, 1.5, 1.2], "range_without_RPBE": [1.2, 1.0, 0.8]}}}, "in_rev-vdW-DF2": {"apart": {"NH2*": "N to 2 Ru", "H*": "H to 3 Ru", "NH*": "N to 4 Ru"}, "along_the_path": {"before": {"eV_against_the_top_on_the_structures_mesh": -0.72, "parting_N1–H2_Å": 1.02, "bonded": "N to 2 Ru"}, "top": {"eV_against_the_top_on_the_structures_mesh": 0.0, "parting_N1–H2_Å": 1.4, "bonded": "N to 3 Ru; H to 1 Ru"}, "after": {"eV_against_the_top_on_the_structures_mesh": -1.2, "parting_N1–H2_Å": 2.67, "bonded": "N to 3 Ru; H to 2 Ru"}}, "at_the_top": {"bonds_to_the_slab_Å": {"N1–Ru(s)": [2.04, 2.04, 2.13], "H2–Ru(s)": [1.71]}, "own_bonds_Å": {"N1–H3": 1.03}, "bader_charge_e": -0.5, "bader_charges_e": {"N1": -0.99, "H2": 0.09, "H3": 0.4}, "work_function_eV": {"clean": 5.2, "with_it": 4.73}, "d_band_centre_of_the_bonded_atoms_when_clean_eV": -1.38, "largest_move_of_a_slab_atom_Å": 0.07, "wavenumbers_cm-1": "1094i 250 314 394 564 636 1013 1774 3347", "structure_Å": "N1 0.00 0.00 1.33; H2 -1.39 0.02 1.48; H3 0.10 0.00 2.35; Ru(s) -1.46 0.00 -0.23; Ru(s) 0.79 1.38 0.05; Ru(s) 0.79 -1.38 0.05"}}, "run_times": ["a search for a fragment's poses with the learned potential PET-MAD (59 atoms): 54 s on 16 vCPUs (AMD EPYC).", "a search for a step's saddles with the learned potential PET-MAD (59 atoms): 812 s on 16 vCPUs (AMD EPYC).", "rev-vdW-DF2 search for a saddle and its ends in our DFT code, with the learned potential PET-MAD choosing the steps, 2 runs (59 atoms): 375 to 1,624 s each on 16 vCPUs (Intel Xeon).", "rev-vdW-DF2 relaxation of a slab in our DFT code (56 atoms): 27 s on 16 vCPUs (AMD EPYC).", "rev-vdW-DF2 single point on a slab in our DFT code, with a search for lower electronic states, 3 runs (56 to 59 atoms): 19 to 271 s each on 16 vCPUs (AMD EPYC, Intel Xeon).", "r²SCAN+rVV10 single point on a slab in our DFT code, with a search for lower electronic states, 2 runs (56 to 59 atoms): 134 to 364 s each on 16 vCPUs (AMD EPYC, Intel Xeon).", "optB88-vdW single point on a slab in our DFT code, with a search for lower electronic states, 2 runs (56 to 59 atoms): 45 to 67 s each on 16 vCPUs (AMD EPYC, Intel Xeon).", "RPBE single point on a slab in our DFT code, with a search for lower electronic states, 2 runs (56 to 59 atoms): 48 to 65 s each on 16 vCPUs (Intel Xeon).", "searches for saddles and their ends with a learned potential, and not DFT (59 atoms): 10 s on one shared H100.", "rev-vdW-DF2 force constants of an adsorbate by finite differences in our DFT code (59 atoms): 237 s on 16 vCPUs (AMD EPYC)."]}